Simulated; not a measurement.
{"formula": "Al2AmS4", "space_group": "Cccm", "property": "magnetic ground state among collinear orders", "method": {"name": "r²SCAN", "program": "dft", "known_error": "On compounds of Ce, Yb and the actinides in our tests, it told rightly whether a magnet has a net moment or is an antiferromagnet in 29 of 41, and gave moments to 30 of 43 that have no magnetic order."}, "notes": ["The moments are spins alone, and a site's is that within a sphere whose radius is about 0.4 of its atom's shortest bond.", "The values with spin–orbit coupling rest on a further run, with no atom moved and the spins started along c. All the others leave it out.", "Nearly all the compounds of Am from which the hull is built are copies of like elements' compounds, so a missing competing phase is likelier than usual.", "A partly filled 5f shell has several states in r²SCAN, and a calculation can end in one that is up to 0.1 eV per atom above the lowest, with another gap and another ranking of the magnetic orders. In our tests against measurement, r²SCAN bound trivalent americium too weakly, by about 0.8 eV for each Am atom, and tetravalent by 0.4. So it can make americium divalent where it really isn't.", "The moments on americium are the spins alone, without the orbital moment. In trivalent americium, the usual kind, the orbital moment cancels the spin, so americium may really have no moment.", "r²SCAN puts the filled 5f levels of americium too high and the empty ones too low, so the real gap may be much wider than r²SCAN's.", "With spin–orbit coupling a gap in r²SCAN is usually too narrow, so it needn't be nearer the real one than the gap without."], "caution": "Some of these results are doubtful; see the notes after them.", "values": {"magnetic_order": "ferromagnetic", "kind_of_order_is_decided_in_this_method": true, "net_moment_μB_per_formula_unit": 7.0, "magnetisation_T": 0.51, "site_moments_μB": {"Am": 6.63}, "with_spin_orbit": {"sizes_of_spin_moments_μB": {"Am": 6.46}, "net_spin_moment_μB_per_formula_unit": 6.87}, "without_it_on_the_same_k_points": {"sizes_of_spin_moments_μB": {"Am": 6.63}, "net_spin_moment_μB_per_formula_unit": 7.0}, "list_of_orders": [{"order": "parallel spins", "energy_meV_per_magnetic_atom": 0}, {"order": "spins opposed in half of the Am–Am pairs at 5.20 Å, none at 5.95 Å and none at 5.97 Å", "energy_meV_per_magnetic_atom": 1.3}, {"order": "spins opposed in none of the Am–Am pairs at 5.20 Å, all at 5.95 Å and half at 5.97 Å", "energy_meV_per_magnetic_atom": 1.8}, {"order": "spins opposed in all of the Am–Am pairs at 5.20 Å, none at 5.95 Å and none at 5.97 Å", "energy_meV_per_magnetic_atom": 2.5}, {"order": "spins opposed in none of the Am–Am pairs at 5.20 Å, none at 5.95 Å and all at 5.97 Å", "energy_meV_per_magnetic_atom": 3.1}]}, "structure": {"cell": {"a": 5.946, "b": 10.348, "c": 10.392}, "sites": [["Al", "8l", 0.0011, 0.2609, 0], ["Am", "4a", 0, 0, 0.25], ["S", "8k", 0.25, 0.25, 0.1644], ["S", "8l", 0.2335, 0.914, 0]], "relaxed_in": "r²SCAN", "starting_structure": "a guess, made by putting other elements into another crystal's structure, with its cell estimated from like compounds, by learned potentials and a fit to DFT's volumes"}, "ground_state": {"method": "r²SCAN", "program": "dft", "energy_above_hull_meV_per_atom": 0}, "notes_on_the_results": {"notes": ["By their coarse meshes of k-points, the list's energies can be several meV off.", "The pairs that S bridges at over 140° are Am–S–Am at 5.97 Å (147°).", "This is the lowest state found from nine collinear starts. The list's distances and energies, per Am, are from rougher runs with fewer k-points, on the structure relaxed from parallel spins. With the full k-points, and relaxed only where that promised a gain, the best other state of short period (spins opposed in none of the pairs at 5.20 Å, all at 5.95 Å and half at 5.97 Å) lies 1.9 meV per Am higher. An order that turns over less often, as with two layers up and two down, or unevenly, as with one spin in four, lies closer to parallel spins, at +1.3 meV per Am with the full k-points, but isn't counted as the best other state. The list leaves out further states, from +3.1 up."]}}